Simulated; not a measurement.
{"formula": "MgNiGe2O6", "space_group": "C2/c", "property": "phonon spectrum", "method": {"name": "harmonic phonons by finite displacements in r²SCAN+U", "program": "The DFT code for the forces and phonopy 4.13 for the interpolation, with our own scripts for the force constants and sums", "known_error": "In our tests of r²SCAN on magnetic insulators, mostly with a U, the highest optical frequency at Γ, without any longitudinal shift, was typically 1% from the measured one and at worst 35% (17 crystals), and the entropy, which lacks the spins' part, up to 22% too low (4)."}, "notes": ["The force constants are from frozen waves at 6 distinct wavevectors, on a superlattice that is at least 10 Å across.", "The LO–TO splitting is from Born charges and ε∞ found by perturbation theory with PBEsol+U, on the crystal as relaxed in PBEsol+U, with a U of 6.2 eV on Ni, so the longitudinal modes and the highest frequency are less sure than the rest.", "The optical frequencies at Γ are without the shift of the longitudinal modes.", "The sums over the modes are given whether or not the crystal survives to each temperature, and leave out anharmonicity, thermal expansion and the spins' part.", "An instability between the calculated wavevectors could be missed, as could a weak one to a uniform strain.", "The Debye temperature is that of a Debye spectrum with the same mean frequency, and can lie far from the usual one, which rests on the sound waves.", "The dispersion's lines are in the reciprocal axes of the conventional cell, and run from Γ up to the wave that doubles the primitive cell. A point with * is interpolated, which is least sure for the lowest branches, and can make a real mode imaginary. At ζ = 0 the longitudinal modes have their shift for that direction.", "Wavevectors q are in the reciprocal axes of the conventional cell.", "The remaining notes are on the crystal's structure and ground state.", "In our tests on oxides of divalent Mn or Ni, the gap in r²SCAN with a U was mostly too narrow, by up to 1.8 eV.", "r²SCAN+U can choose the wrong magnetic order, or give one to a crystal that really has none."], "values": {"has_imaginary_modes": false, "highest_frequency_cm-1": 919, "optical_frequencies_at_gamma_cm-1": [86, 107, 141, 144, 157, 166, 170, 185, 191, 193, 200, 214, 221, 236, 239, 247, 251, 254, 258, 263, 278, 291, 306, 309, 323, 338, 338, 345, 346, 354, 363, 374, 385, 395, 400, 409, 418, 446, 454, 456, 466, 512, 536, 560, 567, 745, 745, 758, 770, 782, 805, 821, 835, 861, 871, 884, 887], "highest_longitudinal_frequency_at_gamma_cm-1": 904, "frequencies_at_zone_boundary_cm-1": {"q = (1/2, 1/2, 0)": [70, 74, 81, 90, 114, 132, 136, 153, 162, 173, 179, 180, 193, 209, 211, 218, 231, 233, 248, 251, 257, 272, 274, 282, 294, 300, 304, 318, 331, 334, 346, 356, 363, 373, 378, 380, 391, 406, 412, 437, 445, 452, 467, 476, 524, 532, 563, 572, 749, 752, 778, 780, 791, 795, 818, 851, 874, 882, 886, 905], "q = (1, 0, 0)": [73, 74, 84, 93, 98, 132, 140, 157, 164, 171, 187, 196, 197, 208, 209, 223, 228, 233, 244, 245, 260, 264, 266, 284, 294, 304, 308, 323, 327, 340, 345, 355, 362, 364, 365, 378, 399, 416, 416, 431, 437, 450, 467, 490, 512, 526, 564, 574, 762, 763, 777, 781, 785, 800, 828, 830, 859, 882, 887, 919], "q = (0, 0, 1/2)": [92, 92, 112, 112, 134, 134, 146, 146, 173, 173, 200, 200, 202, 202, 210, 210, 216, 216, 235, 235, 250, 250, 280, 280, 286, 286, 303, 303, 333, 333, 345, 345, 371, 371, 379, 379, 402, 402, 433, 433, 445, 445, 483, 483, 536, 536, 576, 576, 744, 744, 766, 766, 815, 815, 829, 829, 879, 879, 886, 886], "q = (1, 0, 1/2)": [93, 93, 120, 120, 147, 147, 154, 154, 175, 175, 179, 179, 200, 200, 212, 212, 229, 229, 237, 237, 263, 263, 274, 274, 296, 296, 306, 306, 316, 316, 356, 356, 362, 362, 383, 383, 387, 387, 420, 420, 474, 474, 475, 475, 523, 523, 573, 573, 751, 751, 771, 771, 803, 803, 839, 839, 881, 881, 891, 891], "q = (1/2, 1/2, 1/2)": [93, 94, 98, 123, 124, 133, 165, 171, 174, 180, 185, 189, 196, 204, 208, 218, 222, 230, 233, 246, 247, 265, 266, 277, 284, 290, 302, 308, 318, 332, 337, 359, 366, 370, 373, 380, 381, 409, 428, 432, 446, 463, 483, 486, 521, 540, 570, 574, 745, 746, 772, 777, 791, 819, 830, 835, 878, 880, 880, 900]}, "dispersion_cm-1": {"(ζ, 0, 0)": {"ζ = 0": [0, 0, 0, 86, 107, 141, 144, 157, 166, 170, 185, 191, 194, 200, 215, 221, 236, 239, 251, 254, 258, 260, 263, 278, 291, 309, 323, 323, 338, 345, 346, 354, 354, 363, 374, 386, 395, 400, 410, 433, 446, 454, 456, 466, 535, 536, 560, 567, 745, 745, 770, 782, 805, 821, 827, 835, 871, 884, 885, 887], "ζ = 1/2*": [48, 54, 80, 110, 113, 124, 125, 151, 161, 172, 176, 187, 207, 212, 217, 218, 228, 228, 240, 257, 260, 265, 274, 280, 298, 304, 306, 324, 326, 339, 348, 349, 364, 366, 384, 388, 390, 397, 414, 431, 447, 452, 455, 480, 528, 530, 561, 572, 752, 753, 773, 782, 797, 811, 828, 835, 860, 883, 887, 907], "ζ = 1": [73, 74, 84, 93, 98, 132, 140, 157, 164, 171, 187, 196, 197, 208, 209, 223, 228, 233, 244, 245, 260, 264, 266, 284, 294, 304, 308, 323, 327, 340, 345, 355, 362, 364, 365, 378, 399, 416, 416, 431, 437, 450, 467, 490, 512, 526, 564, 574, 762, 763, 777, 781, 785, 800, 828, 830, 859, 882, 887, 919]}, "(0, ζ, 0)": {"ζ = 0": [0, 0, 0, 86, 107, 141, 144, 157, 166, 174, 185, 191, 193, 200, 214, 221, 239, 240, 247, 252, 258, 263, 266, 278, 291, 306, 309, 323, 338, 338, 345, 346, 354, 363, 377, 385, 400, 409, 418, 446, 452, 454, 466, 480, 512, 536, 560, 570, 745, 757, 763, 770, 782, 805, 821, 861, 871, 878, 887, 904], "ζ = 1/2*": [61, 70, 86, 102, 104, 124, 135, 144, 164, 176, 186, 191, 199, 201, 212, 221, 229, 241, 241, 255, 259, 264, 267, 288, 288, 302, 305, 323, 334, 335, 345, 347, 356, 362, 377, 382, 401, 410, 418, 429, 447, 461, 473, 478, 510, 534, 565, 572, 754, 762, 763, 779, 780, 805, 817, 856, 860, 885, 885, 912], "ζ = 1": [73, 74, 84, 93, 98, 132, 140, 157, 164, 171, 187, 196, 197, 208, 209, 223, 228, 233, 244, 245, 260, 264, 266, 284, 294, 304, 308, 323, 327, 340, 345, 355, 362, 364, 365, 378, 399, 416, 416, 431, 437, 450, 467, 490, 512, 526, 564, 574, 762, 763, 777, 781, 785, 800, 828, 830, 859, 882, 887, 919]}, "(0, 0, ζ)": {"ζ = 0": [0, 0, 0, 86, 107, 142, 144, 157, 166, 170, 185, 191, 193, 200, 215, 221, 236, 239, 247, 251, 254, 258, 263, 278, 291, 307, 309, 323, 338, 343, 345, 346, 354, 363, 374, 385, 395, 400, 416, 446, 454, 456, 466, 470, 536, 560, 567, 572, 745, 745, 758, 770, 805, 821, 834, 835, 871, 875, 884, 887], "ζ = 1/4*": [52, 58, 103, 105, 121, 137, 140, 158, 169, 174, 180, 183, 195, 198, 204, 209, 216, 235, 247, 250, 256, 266, 278, 285, 290, 301, 302, 312, 325, 332, 347, 354, 357, 365, 378, 385, 386, 414, 431, 435, 447, 451, 470, 474, 535, 551, 572, 575, 742, 752, 753, 773, 808, 819, 831, 833, 873, 879, 882, 889], "ζ = 1/2": [92, 92, 112, 112, 134, 134, 146, 146, 173, 173, 200, 200, 202, 202, 210, 210, 216, 216, 235, 235, 250, 250, 280, 280, 286, 286, 303, 303, 333, 333, 345, 345, 371, 371, 379, 379, 402, 402, 433, 433, 445, 445, 483, 483, 536, 536, 576, 576, 744, 744, 766, 766, 815, 815, 829, 829, 879, 879, 886, 886]}}, "density_of_states": {"bin_width_cm-1": 50, "percent_of_modes": [0, 4, 7, 10, 11, 10, 9, 10, 6, 5, 3, 3, 0, 0, 2, 6, 5, 6, 1]}, "mean_frequency_cm-1": 401, "mean_frequency_by_element_cm-1": {"Mg": 310, "Ni": 219, "Ge": 303, "O": 480}, "debye_temperature_of_the_mean_frequency_K": 770, "widest_gap_cm-1": 163, "branch_groups": [{"branches": 44, "range_cm-1": [0, 494], "kinetic_energy_percent": {"O": 51, "Ge": 22, "Ni": 14, "Mg": 13}}, {"branches": 4, "range_cm-1": [510, 577], "kinetic_energy_percent": {"O": 75, "Ge": 22}}, {"branches": 12, "range_cm-1": [740, 919], "kinetic_energy_percent": {"O": 89, "Ge": 11}}], "zero_point_energy_meV_per_atom": 74.7, "vibrational_free_energy_meV_per_atom": {"50 K": 75, "100 K": 73, "200 K": 66, "298 K": 51, "600 K": -28, "1000 K": -187}, "vibrational_entropy_J_per_K_mol_atoms": {"50 K": 0.8, "100 K": 3.8, "200 K": 11.0, "298 K": 17.5, "600 K": 32.0, "1000 K": 43.9}, "isochoric_heat_capacity_J_per_K_mol_atoms": {"50 K": 2.1, "100 K": 7.0, "200 K": 14.2, "298 K": 18.1, "600 K": 22.6, "1000 K": 24.0}, "isochoric_specific_heat_at_298_K_J_per_g_K": 0.559, "mean_on_site_force_constant_N_per_m": {"Mg": 154, "Ni": 193, "Ge": 597, "O": 276}, "rms_displacement_along_one_axis_at_298_K_Å": {"Mg": 0.081, "Ni": 0.07, "Ge": 0.067, "O": 0.087}, "rms_displacement_along_one_axis_at_0_K_Å": {"Mg": 0.052, "Ni": 0.039, "Ge": 0.035, "O": 0.056}, "rms_displacement_by_axis_at_298_K_Å": {"Mg": {"a": 0.085, "b": 0.082, "c": 0.079}, "Ni": {"a": 0.071, "b": 0.072, "c": 0.067}, "Ge": {"a": 0.064, "b": 0.07, "c": 0.069}, "O": {"a": 0.089, "b": 0.091, "c": 0.084}}}, "structure": {"cell": {"a": 10.534, "b": 8.825, "c": 5.483, "beta": 113.36}, "sites": [["Mg", "4e", 0, 0.2416, 0.25], ["Ni", "4e", 0, 0.5916, 0.25], ["Ge", "8f", 0.2097, 0.0929, 0.7064], ["O", "8f", 0.1104, 0.4078, 0.1581], ["O", "8f", 0.1179, 0.2585, 0.6551], ["O", "8f", 0.1458, 0.0468, 0.3595]], "relaxed_in": "r²SCAN+U (U = 2.4 eV on Ni)", "starting_structure": "a calculated one from the Alexandria database"}, "ground_state": {"method": "r²SCAN+U", "program": "dft", "energy_above_hull_meV_per_atom": 54, "magnetic_order": "antiferromagnetic"}, "notes_on_the_results": {"notes": ["The zone's boundary is listed only where a wave doubles the cell. The softest mode there has 49% of its kinetic energy on Ge, 28% on O and 18% on Ni.", "The forces are those of its calculated antiferromagnetic order at 0 K.", "The remaining notes are on the crystal's structure and ground state.", "Another structure of this formula, one from the Materials Project in space group C2/c too but with its atoms arranged differently, lies 41 meV per atom below the crystal."]}, "run_times": {"this_property": ["r²SCAN+U single point, 139 runs (spin-polarised): from 47 s to 2.6 min (both of those: 80 atoms, 16 k-points) on 16 vCPUs (Intel Xeon), summing to 3.3 h.", "PBEsol+U single point, 2 runs (40 atoms, spin-polarised): 14 s (24 k-points) and 41 s (90 k-points) on 16 vCPUs (Intel Xeon).", "PBEsol+U relaxation (40 atoms, 24 k-points, spin-polarised, 6 steps): 22 s on 16 vCPUs (Intel Xeon).", "PBEsol+U single point with band energies, 2 runs (40 atoms, 90 k-points, spin-polarised): 34 s (bands at 10 k-points) and 46 s (bands at 47 k-points) on 16 vCPUs (Intel Xeon).", "PBEsol+U DFPT permittivity and Born charges with their ground state (40 atoms, 45 k-points, further k-points of its own for the field's response, spin-polarised): 3.1 min on 16 vCPUs (Intel Xeon).", "phonopy, phonon spectrum and thermal properties from given force constants (20 atoms): 6 s on 4 vCPUs (AMD EPYC).", "phonopy, phonon density of states from given force constants (20 atoms): 3 s on 4 vCPUs (AMD EPYC).", "phonopy, phonon dispersion from given force constants (20 atoms): 1 s on 4 vCPUs (AMD EPYC).", "Together these used 55 vCPU-hours."]}}